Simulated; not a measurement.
{"formula": "C14H12ClCoN11", "space_group": "P2_1", "property": "magnetic ground state among collinear orders", "method": {"name": "r²SCAN+rVV10", "program": "dft", "known_error": "On insulators without a U in our tests, it told rightly whether a magnet has a net moment or is an antiferromagnet in 124 of 135, missed measured ordered moments by 0.4 μB on average, and gave an order to 9 of 22 that really have none. Its competing phases and elements may have used any of our builds. Put on one zero, their energies agreed within 0.13 meV per atom in nine of ten, but about one magnetic run in fifty ended in another state."}, "notes": ["The moments are spins alone, and a site's is that within a sphere whose radius is about 0.4 of its atom's shortest bond.", "A label such as N3 counts that element's sites, in the structure's order.", "Without a U, the gap in r²SCAN+rVV10 of a compound with moments on an open d shell can be several times too narrow."], "caution": "Some of these results are doubtful; see the notes after them.", "values": {"magnetic_order": "antiferromagnetic", "kind_of_order_is_decided_in_this_method": true, "net_moment_μB_per_formula_unit": 0.0, "site_moments_μB": {"Co": [2.56, -2.56], "N3": [0.03, -0.03], "N4": [0.03, -0.03], "N5": [0.03, -0.03], "N10": [0.03, -0.03]}, "list_of_orders": [{"order": "the ground state's order (spins opposed in all of the Co–Co pairs at 7.22 Å, none at 7.89 Å and none at 8.06 Å)", "energy_meV_per_magnetic_atom": -0.8}, {"order": "spins opposed in all of the Co–Co pairs at 7.22 Å, none at 7.89 Å and all at 8.06 Å", "energy_meV_per_magnetic_atom": -0.8}, {"order": "spins opposed in all of the Co–Co pairs at 7.22 Å, all at 7.89 Å and none at 8.06 Å", "energy_meV_per_magnetic_atom": -0.8}, {"order": "spins opposed in all of the Co–Co pairs at 7.22 Å, all at 7.89 Å and all at 8.06 Å", "energy_meV_per_magnetic_atom": -0.8}, {"order": "parallel spins", "energy_meV_per_magnetic_atom": 0}]}, "structure": {"cell": {"a": 7.885, "b": 13.644, "c": 8.059, "beta": 111.52}, "sites": [["Co", "2a", 0.1533, -0.0003, 0.1031], ["C", "2a", 0.0027, 0.5298, 0.6264], ["C", "2a", 0.0836, 0.8568, 0.7517], ["C", "2a", 0.0976, 0.6677, 0.1513], ["C", "2a", 0.1248, 0.1413, 0.5767], ["C", "2a", 0.1158, 0.4556, 0.7382], ["C", "2a", 0.1777, 0.8442, 0.6398], ["C", "2a", 0.2182, 0.1338, 0.4632], ["C", "2a", 0.2055, 0.354, 0.9583], ["C", "2a", 0.2647, 0.8054, 0.2582], ["C", "2a", 0.3087, 0.9583, 0.8361], ["C", "2a", 0.3231, 0.3452, 0.869], ["C", "2a", 0.3629, 0.6406, 0.9256], ["C", "2a", 0.4238, 0.0327, 0.9455], ["C", "2a", 0.4825, 0.6362, 0.8377], ["N", "2a", 0.0056, 0.6119, 0.0474], ["N", "2a", 0.0149, 0.5747, 0.4823], ["N", "2a", 0.0767, 0.4235, 0.8763], ["N", "2a", 0.1378, 0.064, 0.3367], ["N", "2a", 0.1661, 0.9282, 0.8737], ["N", "2a", 0.1978, 0.7225, 0.2808], ["N", "2a", 0.2644, 0.4102, 0.73], ["N", "2a", 0.3282, 0.8827, 0.2538], ["N", "2a", 0.3199, 0.9094, 0.6951], ["N", "2a", 0.3851, 0.0686, 0.0812], ["N", "2a", 0.4248, 0.5745, 0.063], ["H", "2a", 0.0393, 0.3205, 0.2526], ["H", "2a", 0.1103, 0.5578, 0.4276], ["H", "2a", 0.147, 0.1862, 0.6928], ["H", "2a", 0.1554, 0.7955, 0.5286], ["H", "2a", 0.209, 0.316, 0.0767], ["H", "2a", 0.2404, 0.6826, 0.8997], ["H", "2a", 0.3389, 0.1727, 0.4681], ["H", "2a", 0.3238, 0.4242, 0.6381], ["H", "2a", 0.3665, 0.5553, 0.1535], ["H", "2a", 0.4168, 0.9221, 0.6399], ["H", "2a", 0.4428, 0.3008, 0.8937], ["H", "2a", 0.4776, 0.6758, 0.7203], ["Cl", "2a", 0.3388, 0.4804, 0.3859]], "relaxed_in": "r²SCAN+rVV10", "starting_structure": "a measured one from the Crystallography Open Database"}, "ground_state": {"method": "r²SCAN+rVV10", "program": "dft", "energy_above_hull_meV_per_atom": 184}, "notes_on_the_results": {"notes": ["By their coarse meshes of k-points, the list's energies can be several meV off.", "Spins are opposed in all of the Co–Co pairs at 7.22 Å and in none at 7.89 Å. The spins form alternating (010) layers, 6.8 Å apart. With its spins parallel, the net moment is 3.00 μB per formula unit, which counts the spin outside the spheres too. The spins lie 7.2 Å or more apart and hardly couple, so they would be paramagnetic at all but the lowest temperatures.", "This is the lowest state found from 13 collinear starts. The list's distances and energies, per Co, are from rougher runs with fewer k-points, on the structure relaxed from parallel spins. With the full k-points, and relaxed only where that promised a gain, this state lies 0.8 meV per Co below parallel spins. Relaxing this order promised next to no gain, so its structure is the one to which the parallel start relaxed. The list leaves out further states, from −0.4 up."]}}